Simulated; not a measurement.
{"title": "On fluorinated α-Al₂O₃(0001), with 10.2 F per nm², Si(CH₃)₃(NMe₂) hands one NMe₂ to one Al atom, and leaves with one of the surface's halogen atoms", "sort": "barrier of a ligand exchange", "process": "A model of a step in thermal atomic layer etching. Materials and reagents are varied systematically, so this pair needn't be a known or workable etch.", "equation": "F* + Si(CH₃)₃(NMe₂) → NMe₂* + SiF(CH₃)₃", "notation": "A star marks what is bound to the surface. Each gas is the one written molecule, though some would condense or form dimers, as those of Al and Ga do strongly. NMe₂ is dimethylamide.", "surface": "fluorinated α-Al₂O₃(0001), with 10.2 F per nm². The reacting atom is one of the top Al atoms, chosen for its bonds to F. It starts with 2 O and 2 F as neighbours, of which 1 F is terminal. Only paths that hand the ligand to that atom were searched.", "series": [{"series": "On fluorides and fluorinated surfaces, Si(CH₃)₃(NMe₂) hands one NMe₂ to a metal atom, and leaves with one of the surface's halogen atoms", "what_changes": "the surface", "here": "fluorinated α-Al₂O₃(0001), with 10.2 F per nm²"}, {"series": "On surfaces of Al₂O₃ that end in a halide, Si(CH₃)₃(NMe₂) hands one NMe₂ to a metal atom, and leaves with one of the surface's halogen atoms", "what_changes": "the face or the site", "here": "fluorinated α-Al₂O₃(0001), with 10.2 F per nm²"}, {"series": "On fluorinated α-Al₂O₃(0001), with 10.2 F per nm², a reagent hands one NMe₂ to one Al atom, and leaves with one of the surface's halogen atoms", "what_changes": "the reagent", "here": "Si(CH₃)₃(NMe₂)"}, {"series": "On fluorinated α-Al₂O₃(0001), with 10.2 F per nm², Si(CH₃)₃L hands one L to one Al atom, and leaves with one of the surface's halogen atoms", "what_changes": "the ligand L", "here": "NMe₂"}], "method": {"slab": "The slab was cut from the bulk crystal, with 4 Al–O₃–Al layers, of which the lowest is held. Some of the top layer's O were each exchanged for two F, at places that were sought with the learned potential PET-MAD and ranked in r²SCAN+rVV10. Its back has the same ending, which is held too. For this record DFT relaxed all but the 42 held atoms of the slab's 154 (Al₅₆O₇₀F₂₈), in a periodic cell of 12.58 by 12.58 Å at 120° (1.37 nm²) that is 27.5 Å high.", "dft": "Plane-wave PAW DFT, with a cutoff of 570 eV (around which the plane waves fade out), the Γ point alone, Gaussian smearing of 0.02 eV and a dipole correction. Each gas is one molecule in a box, at the same cutoff. Structures were converged on r²SCAN+rVV10's own forces, to 0.03 eV/Å unless a doubt says otherwise, by our optimiser, in which a learned potential only chooses the next point. Each energy is then a single point with a search for lower electronic states, magnetic ones included. The values in HSE06-D3(BJ), rev-vdW-DF2, RPBE and ωB97M-V are such single points on r²SCAN+rVV10's structures, and not those methods' own minima or saddles. RPBE has no dispersion term, so can put a state that dispersion binds, as it does a large adsorbed molecule, far too high.", "search": "Paths were searched with the potential PET-MAD (PET-MAD-S 1.6, learned from r²SCAN without spin), with D3(BJ) added. From 15 choices of reacting atoms it relaxed 224 poses with the bonds half made, tried to climb from 37 of them to saddles, and drove the bonds from 20 other starts, and found 31 paths, repeats included. The choices were of these sorts: Si goes to a terminal F of the same Al atom; Si goes to a terminal F that isn't bonded to that Al atom; Si goes to a bridging F of the same Al atom; Si goes to a bridging F that isn't bonded to that Al atom. 3 of the lowest paths were then tried in DFT. The record gives one that runs downhill from the gas if there is one, and otherwise the lowest, preferring those without side reactions. Each saddle has a negative curvature in DFT, and was followed down on both sides. A lower path, or another reaction altogether, may exist. Any barrier between the gas and the path's start wasn't searched for in DFT. Where a path's products lie above its saddle, it was ranked mostly by their energy in the potential. The potential also searched for deeper bound states, from about 30 starts in which the ligand had already passed. In r²SCAN+rVV10, none had a rise to the products over 0.1 eV above the path's largest.", "zero_point_terms": "They are harmonic, from the vibrations of 12 atoms at and around the reacting bonds, with all the others held. None is given for a value whose free molecule isn't wholly among those atoms.", "warnings": "The optimiser's points go through the program's interface for dynamics, which can warn of a trajectory's energy whenever the search jumps to an unrelated structure. A real change of electronic state at a given structure shows against its single point, and is then listed as a doubt."}, "known_errors": ["This sort missed our check against the temperatures at which chlorosilanes begin to exchange Cl for F on fluoride powders, which tests only an order. Over 14 cases, the path's highest point over the free reagent in r²SCAN+rVV10 put 16 of 22 like pairs (73%) in the measured order, where the mark was 75% and chance gives 50%. No other reagent or sort of surface was tested. Si(CH₃)₄, which doesn't react, lay above SiCl₄ on 5 of the 5 fluorides that have both values, where the mark was 5 of 6. No single step's measured barrier was found.", "A search with twice the effort and another seed led DFT to a highest saddle or a product over 0.1 eV lower in 8 of 28 repeated cases (by up to 1.19 eV), and to another sort of outcome in 3. On bare oxides alone, it found a lower one in 4 of 7. A finer k-mesh changed 14 cases' energies by 0.003 eV on average (0.4% of their mean size), and by at most 0.01.", "Molecules and crystals passed our check of the changes between like cases, against measured or tabulated enthalpies, which include the vibrations that these energies lack. r²SCAN+rVV10's mean errors, with their shares of the enthalpies' mean size, were 0.17 eV (5%) for 19 sublimations of halides, 0.10 eV (9%) for 13 gaseous dimers and adducts, 0.31 eV (33%) for 9 gas reactions that each exchange two to four F for Cl (half of it from InF₃ alone) and 0.33 eV (35%) for 4 reactions that form gaseous acetylacetonates. In the first two groups its values mostly lie above the enthalpies. On r²SCAN+rVV10's structures the four shares were 4, 8, 50 and 52% in HSE06-D3(BJ); 11, 10, 39 and 46% in rev-vdW-DF2; 43, 42, 41 and 53% in RPBE; 4, 5, 35 and 24% in ωB97M-V.", "Energies are electronic ones, extrapolated to no smearing, with no zero-point, thermal or entropy terms and no spin–orbit coupling. They hold for this slab and coverage, and the slab's size wasn't varied for this case."], "reacting_bonds": {"site_and_mechanism": "Si goes to a terminal F of the same Al atom", "bonds_to_form": ["N168–Al144", "Si155–F153"], "bonds_to_break": ["Si155–N168"], "bonds_free_to_break_or_stay": ["F153–Al144"]}, "outcome": "One saddle was found on the path. The step's largest rise is from the adsorbed complex to the products apart.", "values": [{"quantity": "barrier", "definition": "The energy of the saddle less that of the adsorbed complex. The path itself starts 0.22 eV above the latter, and no barrier between those two was calculated.", "eV": {"r²SCAN+rVV10": 1.24, "HSE06-D3(BJ)": 1.22, "rev-vdW-DF2": 1.18, "RPBE": 1.2, "ωB97M-V": 1.25}, "agreement": "The slab's 4 methods with dispersion span 0.07 eV, or 6% of r²SCAN+rVV10's value.", "zero_point_term_to_add_eV": {"r²SCAN+rVV10": -0.02}}, {"quantity": "saddle's energy from the gas", "definition": "The energy of the saddle less that of the reactants apart. It's negative where the saddle lies below the gas's level.", "eV": {"r²SCAN+rVV10": -0.42, "HSE06-D3(BJ)": -0.36, "rev-vdW-DF2": -0.17, "RPBE": 1.4, "ωB97M-V": -0.46}, "agreement": "The slab's 4 methods with dispersion agree on the sign, and span 0.29 eV, or 69% of r²SCAN+rVV10's value. RPBE, without dispersion, has the opposite sign to r²SCAN+rVV10."}, {"quantity": "reverse barrier", "definition": "The energy of the saddle less that of the path's end.", "eV": {"r²SCAN+rVV10": 0.22, "HSE06-D3(BJ)": 0.25, "rev-vdW-DF2": 0.18, "RPBE": 0.24, "ωB97M-V": 0.23}, "agreement": "The slab's 4 methods with dispersion span 0.07 eV, or 32% of r²SCAN+rVV10's value.", "zero_point_term_to_add_eV": {"r²SCAN+rVV10": -0.02}}, {"quantity": "largest rise", "definition": "Each method's own largest rise from one state to a later one, between the reactants and the products, among the states that it calculated. In r²SCAN+rVV10 it's from the adsorbed complex to the products apart.", "eV": {"r²SCAN+rVV10": 1.37, "HSE06-D3(BJ)": 1.23, "rev-vdW-DF2": 1.18, "RPBE": 1.4, "ωB97M-V": 1.39}, "agreement": "The slab's 4 methods with dispersion span 0.21 eV, or 15% of r²SCAN+rVV10's value."}, {"quantity": "adsorption energy", "definition": "The energy of the adsorbed complex less that of the reactants apart. It's negative where the gas binds, before it reacts. Only places near the reacting sites were searched.", "eV": {"r²SCAN+rVV10": -1.66, "HSE06-D3(BJ)": -1.58, "rev-vdW-DF2": -1.35, "RPBE": 0.2, "ωB97M-V": -1.71}, "agreement": "The slab's 4 methods with dispersion agree on the sign, and span 0.36 eV, or 22% of r²SCAN+rVV10's value. RPBE, without dispersion, has the opposite sign to r²SCAN+rVV10."}, {"quantity": "reaction energy", "definition": "The energy of the products apart less that of the reactants apart. It's negative where the step releases energy. The surface after was relaxed from this path's end, and may not be in its lowest form.", "eV": {"r²SCAN+rVV10": -0.3, "HSE06-D3(BJ)": -0.35, "rev-vdW-DF2": -0.27, "RPBE": -0.13, "ωB97M-V": -0.32}, "agreement": "The slab's 4 methods with dispersion agree on the sign, and span 0.08 eV, or 27% of r²SCAN+rVV10's value. RPBE, without dispersion, has the same sign as r²SCAN+rVV10."}, {"quantity": "reaction energy before anything leaves", "definition": "The energy of the path's end less that of the reactants apart.", "eV": {"r²SCAN+rVV10": -0.64, "HSE06-D3(BJ)": -0.61, "rev-vdW-DF2": -0.35, "RPBE": 1.16, "ωB97M-V": -0.69}, "agreement": "The slab's 4 methods with dispersion agree on the sign, and span 0.34 eV, or 53% of r²SCAN+rVV10's value. RPBE, without dispersion, has the opposite sign to r²SCAN+rVV10."}, {"quantity": "desorption energy of what leaves", "definition": "The energy of the products apart less that of the path's end. It includes the surface's relaxation afterwards, and no barrier to it was searched for.", "eV": {"r²SCAN+rVV10": 0.35, "HSE06-D3(BJ)": 0.26, "rev-vdW-DF2": 0.08, "RPBE": -1.29, "ωB97M-V": 0.37}, "agreement": "The slab's 4 methods with dispersion agree on the sign, and span 0.29 eV, or 83% of r²SCAN+rVV10's value. RPBE, without dispersion, has the opposite sign to r²SCAN+rVV10."}], "notes": ["No rate is given, since the barrier or the vibrations that were calculated don't support one."], "states": {"about": "All of these are r²SCAN+rVV10's, unless a key names another method. An atom's number is its place in the cell, and a bonded neighbour is any atom within about 1.3 times the sum of the covalent radii, which at a saddle can be a mere contact. Energies count from the surface before the step, with any arriving gas far away. An imaginary wavenumber is from DFT's curvature along a direction that the optimiser's model gave, so its size is a lower limit. A slab's gap and edges are those of the whole thin slab at its k-points, surface states and underside included, so they aren't the material's own. Where a molecule has no bound empty level, its LUMO is a state of its box. The dipole is the whole cell's, and is positive where its positive end is on top. A bond is called parted once it's over a fifth longer than at first, so its atoms can still be bonded neighbours.", "in_order": [{"state": "the surface before the step", "is": "a minimum", "lengths_Å": {"F153–Al144": 1.63}, "bonded_neighbours_Å": {"Al144": "F153 1.63, F137 1.87, O130 1.75, O125 1.75", "F153": "Al144 1.63"}, "bader_charges_e": {"Al144": 2.6, "F153": -0.86}, "gap_eV": {"r²SCAN+rVV10": 6.53, "HSE06-D3(BJ)": 7.62}, "band_edges_from_the_vacuum_eV": {"r²SCAN+rVV10": {"highest_filled": -10.26, "lowest_empty": -3.73}, "HSE06-D3(BJ)": {"highest_filled": -11.18, "lowest_empty": -3.56}}, "dipole_e_Å": -0.01}, {"state": "the arriving gas", "is": "a molecule of SiC₅H₁₅N", "lengths_Å": {"Si155–N168": 1.74}, "bonded_neighbours_Å": {"Si155": "N168 1.74, C164 1.87, C160 1.87, C156 1.88", "N168": "C170 1.45, C169 1.45, Si155 1.74"}, "bader_charges_e": {"Si155": 3.02, "N168": -1.51}, "homo_lumo_gap_eV": {"r²SCAN+rVV10": 4.76, "HSE06-D3(BJ)": 5.12}}, {"state": "the adsorbed complex", "is": "a minimum off the path, the lowest that was found with the gas whole, which may lie at another site", "energy_eV": -1.66, "lengths_Å": {"Si155–N168": 1.89, "N168–Al144": 1.98, "C169–Al144": 2.75}, "bonded_neighbours_Å": {"Al144": "F153 1.68, O125 1.78, O130 1.79, N168 1.98", "Si155": "C164 1.85, C160 1.85, C156 1.87, N168 1.89", "N168": "C170 1.49, C169 1.50, Si155 1.89, Al144 1.98", "C169": "H173 1.09, H172 1.09, H171 1.09, N168 1.50"}, "bader_charges_e": {"Al144": 2.57, "Si155": 2.96, "N168": -1.58, "C169": 0.29, "sum over the atoms from the gas": 0.09}, "gap_eV": {"r²SCAN+rVV10": 5.94, "HSE06-D3(BJ)": 6.78}, "dipole_e_Å": 1.31, "other_bonds_since_the_reactants": "F137–Al144 parted"}, {"state": "the path's start", "is": "a minimum", "energy_eV": -1.44, "lengths_Å": {"N168–Al144": 1.99, "Si155–F153": 2.67, "Si155–N168": 1.88, "F153–Al144": 1.68}, "other_bonds_since_the_reactants": "F137–Al144 parted"}, {"state": "the saddle", "is": "a saddle", "energy_eV": -0.42, "lengths_Å": {"N168–Al144": 1.84, "Si155–F153": 1.8, "Si155–N168": 2.5, "F153–Al144": 1.85}, "angles_deg": {"Si155–N168–Al144": 87, "F153–Al144–N168": 82, "N168–Si155–F153": 66, "Al144–F153–Si155": 112}, "imaginary_wavenumber_per_cm": 118, "bonded_neighbours_Å": {"Al144": "O125 1.77, O130 1.81, N168 1.84, F153 1.85, F137 2.29", "F153": "Si155 1.80, Al144 1.85", "Si155": "F153 1.80, C160 1.86, C156 1.86, C164 1.86", "N168": "C169 1.45, C170 1.47, Al144 1.84"}, "bader_charges_e": {"Al144": 2.58, "F153": -0.92, "Si155": 2.97, "N168": -1.46}, "gap_eV": {"r²SCAN+rVV10": 3.63, "HSE06-D3(BJ)": 4.47}, "dipole_e_Å": 1.04, "other_bonds_since_the_reactants": "F137–Al144 parted"}, {"state": "the path's end", "is": "a minimum", "energy_eV": -0.64, "lengths_Å": {"N168–Al144": 1.78, "Si155–F153": 1.73, "Si155–N168": 3.49, "F153–Al144": 1.89}, "bonded_neighbours_Å": {"Al144": "O125 1.77, O130 1.80, N168 1.78, F153 1.89", "F153": "Si155 1.73, Al144 1.89", "Si155": "F153 1.73, C164 1.84, C156 1.84, C160 1.84", "N168": "C169 1.45, C170 1.45, Al144 1.78"}, "bader_charges_e": {"Al144": 2.57, "F153": -0.92, "Si155": 3.02, "N168": -1.51}, "gap_eV": {"r²SCAN+rVV10": 3.02, "HSE06-D3(BJ)": 3.9}, "dipole_e_Å": 1.28, "other_bonds_since_the_reactants": "F137–Al144 parted"}, {"state": "the surface after the step", "is": "a minimum", "lengths_Å": {"N168–Al144": 1.74}, "bonded_neighbours_Å": {"Al144": "N168 1.74, O130 1.76, O125 1.77, F137 1.95", "N168": "C170 1.45, C169 1.46, Al144 1.74"}, "bader_charges_e": {"Al144": 2.56, "N168": -1.55}, "gap_eV": {"r²SCAN+rVV10": 2.91, "HSE06-D3(BJ)": 3.78}, "band_edges_from_the_vacuum_eV": {"r²SCAN+rVV10": {"highest_filled": -6.08, "lowest_empty": -3.17}, "HSE06-D3(BJ)": {"highest_filled": -6.77, "lowest_empty": -2.99}}, "dipole_e_Å": 0.42}, {"state": "the leaving gas", "is": "a molecule of SiC₃H₉F", "lengths_Å": {"Si155–F153": 1.61}, "bonded_neighbours_Å": {"F153": "Si155 1.61", "Si155": "F153 1.61, C156 1.86, C164 1.86, C160 1.86"}, "bader_charges_e": {"F153": -0.88, "Si155": 3.06}, "homo_lumo_gap_eV": {"r²SCAN+rVV10": 7.31, "HSE06-D3(BJ)": 7.63}}]}, "structures": {"about": "Positions in Å of the reacting groups and the atoms that hold them, with the vacuum along +z. The minima and saddles are r²SCAN+rVV10's. The slab is periodic in its plane, so two bonded atoms may be printed a cell apart.", "the path's start": "O125 6.87 0.37 14.80; O130 4.11 -0.03 14.85; F137 5.06 2.68 14.60; Al144 5.45 0.63 15.86; F153 5.64 2.04 16.74; Si155 5.04 0.75 19.00; C156 4.70 -0.38 20.45; H157 4.59 0.26 21.34; H158 3.78 -0.96 20.36; H159 5.52 -1.07 20.67; C160 3.46 1.62 18.53; H161 2.95 1.11 17.70; H162 2.75 1.64 19.36; H163 3.65 2.64 18.21; C164 6.46 1.84 19.51; H165 6.08 2.52 20.28; H166 7.27 1.26 19.96; H167 6.86 2.45 18.70; N168 5.50 -0.38 17.58; C169 4.56 -1.54 17.68; C170 6.91 -0.82 17.79; H171 3.55 -1.18 17.85; H172 4.85 -2.20 18.50; H173 4.56 -2.12 16.77; H174 7.57 0.05 17.75; H175 7.02 -1.31 18.75; H176 7.22 -1.52 17.02", "the saddle": "O125 6.89 0.40 14.74; O130 4.11 0.01 14.80; F137 5.04 2.63 14.72; Al144 5.48 0.65 15.78; F153 6.12 2.04 16.82; Si155 5.42 2.03 18.48; C156 5.88 1.08 20.01; H157 5.59 1.73 20.85; H158 5.39 0.12 20.13; H159 6.96 0.95 20.10; C160 3.61 2.16 18.10; H161 3.32 1.70 17.15; H162 2.99 1.68 18.86; H163 3.30 3.21 18.04; C164 6.16 3.71 18.83; H165 5.72 4.13 19.73; H166 7.24 3.63 19.00; H167 6.01 4.43 18.03; N168 5.47 -0.22 17.40; C169 4.39 -1.12 17.79; C170 6.79 -0.75 17.78; H171 3.42 -0.66 17.60; H172 4.44 -1.34 18.87; H173 4.42 -2.09 17.28; H174 7.55 0.03 17.70; H175 6.78 -1.11 18.81; H176 7.11 -1.58 17.15", "the path's end": "O125 6.89 0.39 14.77; O130 4.10 -0.02 14.82; F137 5.05 2.69 14.71; Al144 5.50 0.43 15.87; F153 5.94 1.97 16.89; Si155 5.42 2.65 18.39; C156 5.84 1.52 19.78; H157 5.62 2.06 20.71; H158 5.25 0.60 19.78; H159 6.90 1.26 19.80; C160 3.60 2.78 18.10; H161 3.16 1.80 17.93; H162 3.10 3.21 18.97; H163 3.35 3.43 17.26; C164 6.37 4.21 18.52; H165 5.86 4.88 19.22; H166 7.38 4.02 18.89; H167 6.46 4.75 17.58; N168 5.55 -0.65 17.27; C169 4.44 -1.38 17.85; C170 6.83 -0.92 17.90; H171 3.49 -0.98 17.50; H172 4.44 -1.30 18.95; H173 4.45 -2.46 17.63; H174 7.55 -0.13 17.70; H175 6.73 -1.00 18.99; H176 7.29 -1.87 17.58"}, "run_times": ["search for a molecule's low forms with the learned potential OrbMol-v2, 2 runs (14 to 22 atoms): 22 to 108 s each on 8 vCPUs (AMD EPYC).", "search for the step's paths with the learned potential PET-MAD and D3(BJ) (176 atoms): 5,103 s on 16 vCPUs (Intel Xeon).", "r²SCAN+rVV10 relaxation, with the learned potential PET-MAD choosing the steps, 11 runs (154 to 176 atoms): 96 to 509 s each on 16 vCPUs (AMD EPYC, Intel Xeon).", "r²SCAN+rVV10 single point, with a search for lower electronic states, 13 runs (154 to 176 atoms): 59 to 285 s each on 16 vCPUs (AMD EPYC, Intel Xeon, Intel Xeon 6975P-C).", "r²SCAN+rVV10 relaxation of a molecule in the DFT code, with the learned potential PET-MAD choosing the steps, 3 runs (14 to 22 atoms): 24 to 94 s each on 8 vCPUs (AMD EPYC, Intel Xeon, Intel Xeon Platinum 8259CL).", "r²SCAN+rVV10 single point of a molecule in the DFT code, with a search for lower electronic states, 5 runs (14 to 22 atoms): 28 to 99 s each on 8 vCPUs (AMD EPYC, Intel Xeon).", "r²SCAN+rVV10 search for saddles and their ends in the DFT code, with the learned potential PET-MAD choosing the steps (176 atoms): 958 s on 16 vCPUs (Intel Xeon).", "rev-vdW-DF2 single point of a molecule in the DFT code, with a search for lower electronic states, 4 runs (14 to 22 atoms): 25 to 68 s each on 8 vCPUs (AMD EPYC, AMD EPYC 9755).", "RPBE single point of a molecule in the DFT code, with a search for lower electronic states, 4 runs (14 to 22 atoms): 15 to 38 s each on 8 vCPUs (AMD EPYC, Intel Xeon).", "HSE06-D3(BJ) single point of a molecule in the DFT code, with a search for lower electronic states, 2 runs (22 atoms): 17 to 21 s each on one H200.", "ωB97M-V single point of a molecule in the DFT code, with a search for lower electronic states, 3 runs (14 to 22 atoms): 18 to 19 s each on one H200.", "HSE06-D3(BJ) single point of a molecule in the DFT code, with a search for lower electronic states, 2 runs (14 atoms): 38 to 39 s each on 8 vCPUs (AMD EPYC, AMD EPYC 9755).", "ωB97M-V single point of a molecule in the DFT code, with a search for lower electronic states (14 atoms): 182 s on 8 vCPUs (Intel Xeon).", "rev-vdW-DF2 single point, with a search for lower electronic states, 3 runs (154 to 162 atoms): 57 to 64 s each on 16 vCPUs (AMD EPYC, Intel Xeon).", "RPBE single point, with a search for lower electronic states, 3 runs (154 to 162 atoms): 25 to 58 s each on 16 vCPUs (AMD EPYC, Intel Xeon).", "HSE06-D3(BJ) single point, with a search for lower electronic states, 2 runs (154 atoms): 15 to 18 s each on one H200.", "ωB97M-V single point, with a search for lower electronic states, 2 runs (154 atoms): 22 to 31 s each on one H200.", "rev-vdW-DF2 single points on 4 structures in the DFT code, with a search for lower electronic states (176 atoms): 315 s on 16 vCPUs (Intel Xeon).", "RPBE single points on 4 structures in the DFT code, with a search for lower electronic states (176 atoms): 250 s on 16 vCPUs (Intel Xeon 6975P-C).", "HSE06-D3(BJ) single points on 4 structures in the DFT code, with a search for lower electronic states (176 atoms): 93 s on one H100.", "ωB97M-V single points on 4 structures in the DFT code, with a search for lower electronic states (176 atoms): 155 s on one H100.", "r²SCAN+rVV10 force constants by finite differences in the DFT code, 5 runs (154 to 176 atoms): 257 to 1,553 s each on 16 vCPUs (AMD EPYC, AMD EPYC 9755, Intel Xeon).", "r²SCAN+rVV10 force constants by finite differences in the DFT code, 2 runs (14 to 22 atoms): 214 to 302 s each on 8 vCPUs (AMD EPYC, AMD EPYC 9755).", "search for bound states with the learned potential PET-MAD and D3(BJ) (176 atoms): 364 s on 16 vCPUs (Intel Xeon).", "search for low forms with the learned potential PET-MAD and D3(BJ) (162 atoms): 1,749 s on 16 vCPUs (AMD EPYC).", "HSE06-D3(BJ) single point, with a search for lower electronic states (162 atoms): 697 s on 16 vCPUs (Intel Xeon Platinum 8124M).", "ωB97M-V single point, with a search for lower electronic states (162 atoms): 3,000 s on 16 vCPUs (Intel Xeon).", "r²SCAN+rVV10 relaxation of a molecule in the DFT code, with the learned potential OrbMol-v2 choosing the steps, 2 runs (14 to 22 atoms): 19 to 61 s each on 16 vCPUs (AMD EPYC).", "a run of the DFT code that needed more memory (14 atoms): 55 s on 8 vCPUs (AMD EPYC)."]}